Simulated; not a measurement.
{"formula": "CaRh2TeO6", "space_group": "R3", "property": "Bader charges", "method": {"name": "r²SCAN, with Bader's analysis of the density", "program": "our DFT code", "known_error": "In our tests on over 100 crystals, our DFT code's and VASP's mean charges of an element differed by 0.01 e in the median, and by about 0.3 e at most, in perchlorates, where our DFT code's match a calculation with all the electrons."}, "notes": ["A Bader charge is not an oxidation state: in a salt it's usually smaller, and in an alloy it also counts how the atoms share the space.", "Our own script averages the atoms' charges, and gives any maximum of the density on a bond between two like atoms of a non-metal or metalloid to those atoms.", "The values leave out spin–orbit coupling."], "caution": "The crystal's structure or ground state is in some doubt; see the notes after the results.", "structure": {"cell": {"a": 5.561, "c": 13.295}, "sites": [["Ca", "3a", 0, 0, 0], ["Rh", "3a", 0, 0, 0.2272], ["Rh", "3a", 0, 0, 0.7326], ["Te", "3a", 0, 0, 0.5141], ["O", "9b", 0.0642, 0.3481, 0.8072], ["O", "9b", 0.0928, 0.7133, 0.2912]], "relaxed_in": "r²SCAN", "starting_structure": "a calculated one from the Alexandria database"}, "values": {"mean_charges_e": {"Ca": 1.63, "Rh": 1.33, "Te": 2.34, "O": -1.1}, "mean_basin_volumes_Å3": {"Ca": 11.7, "Rh": 12.3, "Te": 14.7, "O": 11.3}}, "ground_state": {"method": "r²SCAN", "program": "our DFT code", "energy_above_hull_meV_per_atom": 103, "magnetic_order": "none"}, "notes_on_the_results": {"notes": ["The remaining notes are on the crystal's structure and ground state.", "In our tests on compounds of Rh, Ir, Pd, Pt or Au with oxygen or a halogen, so narrow a gap in r²SCAN was typically 45 to 65% narrower than HSE06's, which may itself be too wide."]}, "run_times": {"this_property": ["Our DFT code, r²SCAN single point with Bader charges (10 atoms, 7×7×7 k-mesh): 20 s on 4 vCPUs (AMD EPYC)."]}}